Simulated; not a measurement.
{"formula": "Ba2Zn(BO3)2", "space_group": "C2/m", "property": "orbital make-up of the electronic states", "method": {"name": "r²SCAN, with Löwdin's projections of the states", "program": "our DFT code", "known_error": "In our tests on 61 crystals, our DFT code and VASP agreed within 0.05 eV on a centre and 1 point on a share nine times in ten, but another choice of orbitals often changes a share by 10 to 60% of itself, and typically moves a centre by 0.1 eV, or by 0.3 for an early metal's d and 0.7 for a metal's p."}, "notes": ["Our DFT code projects the states on free atoms' orbitals, made orthogonal by Löwdin's method, and our own script averages over energy, so counts and shares are approximate.", "A shell's centre is the mean energy of the middle 80% of its filled states, over all its element's atoms, and its marks are the means around their 10% and 90% points. Its count includes its share of the bonds, so a formally empty shell has one too.", "What a shell has below the lowest energy that is counted, as in the 2s bands of N, O and F, is left out, so its count can be short.", "In our tests against measurement (in arXiv:1505.05245 and arXiv:2007.11150), r²SCAN put the d states of Zn and Cd 1.6 to 3.2 eV too high.", "Energies are from the valence-band top, and states are counted down to −12 eV, or −17 for Ba 5p and Zn 3d. A shell may have gaps between its marks, so its centre is a mean and needn't be a level. Weight in a distant band can pull a mark far out, and the centre too.", "The shares of the highest filled and the lowest empty state are means over any states that are degenerate with them. Those within 0.3 eV can differ, since a flatter band nearby can outweigh that state.", "The empty d shell of Ba is projected on for the shares, and not for the counts.", "The d shell of Ba is wide enough to take in part of the neighbours' states, so its weight in the filled states can be too high.", "These states are calculated without spin–orbit coupling, which would split Ba 5p.", "The remaining notes are on the crystal's structure and ground state.", "The gap in r²SCAN is typically 20 to 30% too narrow, by our tests."], "caution": "Some of these results are doubtful; see the notes after them.", "values": {"filled_shells": {"Ba 5p": {"electrons_per_atom": 5.9, "centre_eV": -10.51, "lower_mark_eV": -11.0, "upper_mark_eV": -8.9}, "Zn 3d": {"electrons_per_atom": 10.0, "centre_eV": -4.36, "lower_mark_eV": -5.5, "upper_mark_eV": -2.5}, "B 2p": {"electrons_per_atom": 1.1, "centre_eV": -4.11, "lower_mark_eV": -6.4, "upper_mark_eV": -2.6}, "O 2p": {"electrons_per_atom": 5.2, "centre_eV": -2.46, "lower_mark_eV": -5.8, "upper_mark_eV": -0.5}}, "shares_within_0.3_eV_of_the_valence_band_top_percent": {"O 2p": 91, "Zn 3d": 5, "Ba 5d": 1, "the rest": 3}, "shares_within_0.3_eV_of_the_conduction_band_bottom_percent": {"B 2p": 15, "O 2p": 5, "Ba 5d": 4, "the rest": 76}, "shares_of_the_highest_filled_state_percent": {"O 2p": 91, "Zn 3d": 7, "the rest": 2}, "shares_of_the_lowest_empty_state_percent": {"B 2p": 13, "O 2p": 4, "Ba 5d": 2, "the rest": 81}}, "structure": {"cell": {"a": 9.507, "b": 5.258, "c": 6.246, "beta": 117.12}, "sites": [["Ba", "4i", 0.2132, 0, 0.6782], ["Zn", "2a", 0, 0, 0], ["B", "4i", 0.4292, 0, 0.2275], ["O", "4i", 0.2743, 0, 0.1883], ["O", "8j", 0.0084, 0.2721, 0.247]], "relaxed_in": "r²SCAN", "starting_structure": "a calculated one from the Alexandria database"}, "ground_state": {"method": "r²SCAN", "program": "our DFT code", "energy_above_hull_meV_per_atom": 19, "magnetic_order": "none"}, "notes_on_the_results": {"notes": ["The highest energy at which Ba 5p holds most of the states is −9.92 eV, and the next band begins 2.75 eV above that.", "The rest of the states lies in shells that aren't named, such as most elements' outer s, or in no orbital, as between the atoms. At the conduction-band bottom it is so large that the named shells are a poor description. Most metals' empty p shells aren't projected on, so their neighbours' counts and shares take in part of that weight.", "The remaining notes are on the crystal's structure and ground state.", "The crystal lies 19 meV per atom above another structure of this formula, in space group Pca2_1."]}, "run_times": {"this_property": ["Our DFT code, r²SCAN single point with density of states, 2 runs (11 atoms, 180 k-points, 1,690-point k-mesh for the density of states): 16 to 26 s each on 16 vCPUs (AMD EPYC).", "Of these, the runs added for the analysis of the shells (methods run: r²SCAN) used 4.3 vCPU-minutes.", "Of these, the runs added for the analysis of the band edges (methods run: r²SCAN) used 6.9 vCPU-minutes.", "A calculation may also rest on runs that weren't added for it."]}}